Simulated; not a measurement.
{"formula": "V3PdC", "space_group": "C2/m", "property": "Bader charges", "method": {"name": "r²SCAN, with Bader's analysis of the density", "program": "our DFT code", "known_error": "In our tests on over 100 crystals, our DFT code's and VASP's mean charges of an element differed by 0.01 e in the median, and by about 0.3 e at most, in perchlorates, where our DFT code's match a calculation with all the electrons."}, "notes": ["Sites are numbered by element in the order of the structure's list, and are given only where an element's atoms differ by 0.05 e or more.", "A Bader charge is not an oxidation state: in a salt it's usually smaller, and in an alloy it also counts how the atoms share the space.", "Our own script averages the atoms' charges, and gives any maximum of the density on a bond between two like atoms of a non-metal or metalloid to those atoms.", "Electrons between the atoms, as in an electride, count as an atom's unless the density has a maximum there.", "The remaining notes are on the crystal's structure and ground state.", "r²SCAN can give a metal moments that are too large, or that the real one lacks, and can choose the wrong order."], "values": {"mean_charges_e": {"V": 0.99, "Pd": -1.08, "C": -1.9}, "charges_of_unlike_sites_e": {"V1": 1.01, "V2": 0.92, "V3": 1.06}, "mean_basin_volumes_Å3": {"V": 10.6, "Pd": 19.1, "C": 10.6}}, "structure": {"cell": {"a": 8.937, "b": 3.982, "c": 7.806, "beta": 117.48}, "sites": [["V", "4i", 0.1296, 0, 0.1904], ["V", "4i", 0.1359, 0, 0.6754], ["V", "4i", 0.3671, 0, 0.0616], ["Pd", "4i", 0.3765, 0, 0.5622], ["C", "4i", 0.1166, 0, 0.9222]], "relaxed_in": "r²SCAN", "starting_structure": "a calculated one from the Alexandria database"}, "ground_state": {"method": "r²SCAN", "program": "our DFT code", "energy_above_hull_meV_per_atom": 108, "magnetic_order": "antiferromagnetic"}, "run_times": {"this_property": ["Our DFT code, r²SCAN single point with Bader charges (20 atoms, 400 k-points, spin-polarised): 63 s on 16 vCPUs (AMD EPYC)."]}}